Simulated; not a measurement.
{"formula": "Ba2Ir2Zn3Ga", "space_group": "Cm", "property": "Mössbauer parameters", "of": {"nucleus": "193Ir"}, "method": {"name": "r²SCAN", "program": "our DFT code", "known_error": "These runs use's own PAW data, which differ from the ground state's."}, "notes": ["Spin–orbit coupling is left out, which can move the gradients at and beside Ir. In our tests it moved some heavy elements' by next to nothing, and Bi's in Bi₂Se₃ by over half."], "structure": {"cell": {"a": 11.728, "b": 4.219, "c": 7.432, "beta": 90.18}, "sites": [["Ba", "2a", 0, 0, 0], ["Ba", "2a", 0.1002, 0, 0.5045], ["Ir", "2a", 0.2636, 0, 0.9961], ["Ir", "2a", 0.833, 0, 0.5079], ["Zn", "2a", 0.3592, 0, 0.3149], ["Zn", "2a", 0.3679, 0, 0.6889], ["Zn", "2a", 0.7434, 0, 0.1929], ["Ga", "2a", 0.7323, 0, 0.8137]], "relaxed_in": "r²SCAN", "starting_structure": "a calculated one from the Open Quantum Materials Database"}, "values": {"sites": {"Ir1": {"isomer_shift_mm_per_s": 0.88, "quadrupole_splitting_mm_per_s": 3.02, "Vzz_1e21_V_per_m2": 19.5, "asymmetry": 0.19, "Vzz_axis": "at 84° to its shortest bond (to Ga)"}, "Ir2": {"isomer_shift_mm_per_s": 0.87, "quadrupole_splitting_mm_per_s": 3.04, "Vzz_1e21_V_per_m2": 18.7, "asymmetry": 0.56, "Vzz_axis": "along a"}}, "mean_isomer_shift_mm_per_s": 0.87}, "ground_state": {"method": "r²SCAN", "program": "our DFT code", "energy_above_hull_meV_per_atom": 62, "magnetic_order": "none"}, "repeats": [{"of": "a Mössbauer calculation", "report": ["Mössbauer parameters of ¹⁹³Ir, by VASP in r²SCAN, for the crystal at rest and without moments. Every atom is held where it was in our DFT code's calculation of the quadrupole splitting.", "Ir1: quadrupole splitting +4.07 mm/s, from Vzz = +26.2 at 84° to its shortest bond (to Ga) and η = 0.18.", "Ir2: quadrupole splitting +4.06 mm/s, from Vzz = +24.9 along a and η = 0.59.", "Vzz is in 10²¹ V/m², and the splitting is for Q = +751 mb.", "Spin–orbit coupling is left out, which can move the gradients at and beside Ir.", "By ABINIT in r²SCAN, with every atom held where it was in our DFT code's calculation, the isomer shift of ¹⁹³Ir is +0.81 mm/s at Ir1 and +0.81 mm/s at Ir2, with a mean of +0.81. ABINIT freezes the core electrons, so it has a straight-line calibration of its own, which misses 7 measured sites by 0.18 mm/s on average.", "ABINIT's shift is for our DFT code's structure, and comes from a line of its own, fitted to nearly the same measured crystals. The number of sites follows from the structure, which the repeat holds, so it isn't checked.", "In our repeats of about 150 crystals, VASP's gradients of over 10²¹ V/m² at Os to Hg differed in size from those of our DFT code by a median 19%, and were the larger four times in five."]}], "notes_on_the_results": {"notes": ["The parameters are for atoms at rest. Velocities are for the γ ray of 73 keV. The splitting has the sign of eQVzz, for the ground level's tabulated quadrupole moment Q of +751 mb (Stone, IAEA, INDC(NDS)-0833, 2021). A site's number counts its element's sites in the structure's order.", "By Löwdin's projections in our DFT code, Ir1's d orbitals hold 8.42 electrons, and dxy + dx²−y² − (dxz + dyz)/2 − dz² is −0.10, with z along the axis of Vzz; Ir2's d orbitals hold 8.48 electrons, and dxy + dx²−y² − (dxz + dyz)/2 − dz² is −0.05, with z along the axis of Vzz. These counts move charge from anions to cations, so they compare only between sites with like neighbours, and to about 0.03 electron. A positive imbalance makes Vzz more positive, but uneven p orbitals, which aren't counted, often outweigh it.", "The isomer shift is against Ir metal, from the density at the nucleus by a straight line that is fitted to the measured shifts of 7 sites. So few sites make the known error itself unsure, and five of them are complex ions, which we calculated in salts of our own choice."]}, "run_times": {"this_property": ["Our DFT code, r²SCAN single point with electric field gradients (8 atoms, 2,240 k-points): 1.9 min on 16 vCPUs (Intel Xeon).", "Our DFT code, r²SCAN single point with electric field gradients on a coarser k-mesh as a check (8 atoms, 1,080 k-points): 3.3 min on 4 vCPUs (Intel Xeon).", "Our DFT code, r²SCAN single point (8 atoms, 540 k-points): 40 s on 16 vCPUs (Intel Xeon).", "Together these used 54 vCPU-minutes."]}}